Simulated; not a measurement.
{"formula": "C20H20N6O8Zn", "space_group": "P-1", "property": "effective masses", "method": {"name": "r²SCAN+rVV10 without spin–orbit coupling or phonons, as the bare bands' conductivity masses, averaged over each edge's carriers at 300 K", "program": "The DFT code and BoltzTraP2 26.3.1"}, "notes": ["A carrier's mass is the harmonic mean over directions.", "The distance to the next band is the least at one k-point, among the states within 0.1 eV of the edge.", "Values are capped at 50 mₑ. A heavier mass is only rough, and the interpolation's noise can make it far too light.", "Coordinates of k are in the reciprocal axes of the conventional cell.", "The remaining notes are on the crystal's structure and ground state.", "In a crystal of molecules, the gap in r²SCAN+rVV10 was typically 35 to 45% narrower than by G₀W₀ in our tests."], "caution": "Some of these results are doubtful; see the notes after them.", "values": {"electron_mass_mₑ": 8.0, "electron_masses_by_direction_mₑ": {"at 12° from the normal to the ac plane": 3.6, "at 2° from a": 11, "normal to the ab plane": "over 50"}, "electron_density_of_states_mass_mₑ": 8.4, "effective_density_of_conduction_states_at_300_K_per_cm3": 6.2e+20, "conduction_bottom_at": "zone-boundary point k = (0, 0, 0.5)", "distance_to_the_next_conduction_band_eV": 0.02, "hole_mass_mₑ": 6.2, "hole_masses_by_direction_mₑ": {"along a": 2.1, "at 27° from the normal to the ac plane": "over 50", "at 15° from the normal to the ab plane": "over 50"}, "hole_density_of_states_mass_mₑ": 13, "effective_density_of_valence_states_at_300_K_per_cm3": 1.2e+21, "valence_top_at": "near k = (0.48, −0.33, 0.32)", "distance_to_the_next_valence_band_eV": 0.0}, "structure": {"cell": {"a": 6.204, "b": 6.762, "c": 12.774, "alpha": 100.28, "beta": 92.47, "gamma": 113.64}, "sites": [["Zn", "1a", 0, 0, 0], ["C", "2i", 0.0348, 0.1084, 0.2419], ["C", "2i", 0.1303, 0.1495, 0.3475], ["C", "2i", 0.1885, 0.6779, 0.4054], ["C", "2i", 0.2122, 0.6582, 0.2062], ["C", "2i", 0.318, 0.6872, 0.3185], ["C", "2i", 0.3742, 0.2152, 0.3706], ["C", "2i", 0.401, 0.202, 0.1831], ["C", "2i", 0.4447, 0.2711, 0.6579], ["C", "2i", 0.4841, 0.2513, 0.4812], ["C", "2i", 0.4886, 0.7539, 0.7136], ["O", "2i", 0.0111, 0.4256, 0.8138], ["O", "2i", 0.1989, 0.8131, 0.9693], ["O", "2i", 0.2509, 0.2815, 0.9497], ["O", "2i", 0.3557, 0.7226, 0.1399], ["N", "2i", 0.166, 0.1297, 0.1605], ["N", "2i", 0.286, 0.7095, 0.5053], ["N", "2i", 0.3445, 0.2407, 0.5589], ["H", "2i", 0.0026, 0.6483, 0.3947], ["H", "2i", 0.0172, 0.1284, 0.4106], ["H", "2i", 0.1542, 0.9468, 0.7802], ["H", "2i", 0.114, 0.6735, 0.917], ["H", "2i", 0.1675, 0.339, 0.9049], ["H", "2i", 0.2527, 0.7717, 0.0336], ["H", "2i", 0.298, 0.6959, 0.699], ["H", "2i", 0.333, 0.2659, 0.7215], ["H", "2i", 0.3912, 0.2862, 0.9162], ["H", "2i", 0.5019, 0.2183, 0.1156]], "relaxed_in": "r²SCAN+rVV10", "starting_structure": "a measured one from the Crystallography Open Database"}, "ground_state": {"method": "r²SCAN+rVV10", "program": "dft", "energy_above_hull_meV_per_atom": 184, "magnetic_order": "none"}, "notes_on_the_results": {"notes": ["Electrons, whose edge lies at the zone-boundary point k = (0, 0, 0.5): 3.59 mₑ at 12° from the normal to the ac plane, 10.9 at 2° from a and 270 normal to the ab plane, with a harmonic mean of 8.02. Their density-of-states mass, with all bands and valleys, is 8.45 mₑ. At the edge's own wavevector, the next band lies 0.26 eV higher. Among the states within 0.1 eV of the edge, that vertical distance falls to about 0.02 eV.", "Holes, whose edge lies at a point near k = (0.48, −0.33, 0.32): 2.11 mₑ along a, 150 at 27° from the normal to the ac plane and 270 at 15° from the normal to the ab plane, with a harmonic mean of 6.19. Their density-of-states mass, with all bands and valleys, is 13.1 mₑ. At the edge's own wavevector, the next band lies 0.02 eV lower. Among the states within 0.1 eV of the edge, that vertical distance falls to zero.", "HSE06 puts the valence top at zone-boundary point k = (0.5, 0, 0), so the holes' masses may differ from these."], "on_the_method": {"known_error": "We have no test on crystals of molecules or on bands as narrow as its electrons' and holes', whose masses depend strongly on the functional, and whose real carriers often hop as small polarons."}}, "run_times": {"this_property": ["r²SCAN+rVV10 single point with band energies, 6 runs (55 atoms, 24 k-points): from 10 s (bands at 64 k-points) to 55 s (bands at 320 k-points) on 16 vCPUs, summing to 2.8 min.", "BoltzTraP2, band interpolation and Boltzmann transport (55 atoms, 7 bands, 455 irreducible k-points): 7 s on 4 vCPUs (AMD EPYC).", "Together these used 45 vCPU-minutes."]}}